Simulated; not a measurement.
{"formula": "Fe4Rh", "space_group": "I4/mmm", "property": "Bader charges", "method": {"name": "r²SCAN, with Bader's analysis of the density", "program": "our DFT code", "known_error": "In our tests on over 100 crystals, our DFT code's and VASP's mean charges of an element differed by 0.01 e in the median, and by about 0.3 e at most, in perchlorates, where our DFT code's match a calculation with all the electrons."}, "notes": ["Sites are numbered by element in the order of the structure's list, and are given only where an element's atoms differ by 0.05 e or more.", "A Bader charge is not an oxidation state: in a salt it's usually smaller, and in an alloy it also counts how the atoms share the space.", "Our own script averages the atoms' charges, and gives any maximum of the density on a bond between two like atoms of a non-metal or metalloid to those atoms.", "Electrons between the atoms, as in an electride, count as an atom's unless the density has a maximum there.", "The remaining notes are on the crystal's structure and ground state.", "r²SCAN can give a metal moments that are too large, or that the real one lacks, and can choose the wrong order."], "caution": "The crystal's structure or ground state is in some doubt; see the notes after the results.", "values": {"mean_charges_e": {"Fe": 0.18, "Rh": -0.7}, "charges_of_unlike_sites_e": {"Fe1": 0.02, "Fe2": 0.33}, "mean_basin_volumes_Å3": {"Fe": 11.5, "Rh": 16.2}}, "structure": {"cell": {"a": 2.909, "c": 14.676}, "sites": [["Fe", "4e", 0, 0, 0.2022], ["Fe", "4e", 0, 0, 0.3953], ["Rh", "2a", 0, 0, 0]], "relaxed_in": "r²SCAN", "starting_structure": "a calculated one from the Alexandria database"}, "ground_state": {"method": "r²SCAN", "program": "our DFT code", "energy_above_hull_meV_per_atom": 0, "magnetic_order": "ferromagnetic"}, "notes_on_the_results": {"notes": ["The remaining notes are on the crystal's structure and ground state.", "The ground state leaves out spin–orbit coupling, which is strong on Rh, and can change or remove the moments, and with them the order and any gap."]}, "run_times": {"this_property": ["Our DFT code, r²SCAN single point with Bader charges (5 atoms, 1,600 k-points, spin-polarised): 45 s on 4 vCPUs (AMD EPYC)."]}}